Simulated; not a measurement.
{"formula": "Mn(NH3)2Br2", "space_group": "C2/m", "property": "relaxed structure and formation energy", "method": {"name": "r²SCAN+U+rVV10 (U = 1.7 eV on Mn)", "program": "dft", "known_error": "On molecular and organic crystals with hydrogen in our tests, none with a Hubbard U, it put 14 formation energies 0.1 eV per atom below their measured enthalpies, and made volumes 5% too small, on average. Its competing phases and elements may have used any of our builds. Put on one zero, their energies agreed within 0.13 meV per atom in nine of ten, but about one magnetic run in fifty ended in another state."}, "notes": ["A learned potential took the relaxation's first steps, and DFT finished it. No distortion of lower symmetry was looked for, except any that an order of spins or orbitals brings, so the crystal may be unstable against one.", "The hull is built from a list of measured and predicted phases of these elements, in the same method. Most of those were relaxed by a learned potential and then loosely by DFT, which in a few left the potential's cell as it was.", "The energies of the metals with a U, and of O₂, F₂ and Cl₂, each have a shift that is fitted to measured formation enthalpies.", "The formation energy leaves out zero-point energy, which matters with so much hydrogen, and in our tests those of compounds rich in N–H bonds lay 0.06 to 0.19 eV per atom below their measured enthalpies.", "A label such as H1 counts that element's sites, in the structure's order.", "Our list of phases has no other structure of this formula, so none was compared.", "Its gap is called direct or indirect in the zone of the magnetic cell, which is twice as large as the crystal's primitive cell and folds its bands.", "In our tests on oxides of divalent Mn or Ni, the gap in r²SCAN with a U was mostly too narrow, by up to 1.8 eV.", "r²SCAN+U+rVV10 can choose the wrong magnetic order, or give one to a crystal that really has none."], "structure": {"cell": {"a": 8.384, "b": 8.329, "c": 3.996, "beta": 90.6}, "sites": [["Mn", "2a", 0, 0, 0], ["N", "4i", 0.2597, 0, 0.0053], ["H", "4i", 0.3084, 0, 0.7732], ["H", "8j", 0.1935, 0.4023, 0.8746], ["Br", "4h", 0, 0.2289, 0.5]], "relaxed_in": "r²SCAN+U+rVV10 (U = 1.7 eV on Mn)", "before_relaxation": {"source": "a guess, made by putting other elements into another crystal's structure, and relaxing or resizing it with learned potentials", "space_group": "C2/m", "cell": {"a": 8.538, "b": 8.593, "c": 4.082, "beta": 93.28}, "sites": [["Mn", "2a", 0, 0, 0], ["N", "4i", 0.2548, 0, 0.0265], ["H", "4i", 0.2988, 0, 0.7999], ["H", "8j", 0.1975, 0.4052, 0.8543], ["Br", "4h", 0, 0.221, 0.5]]}}, "values": {"formation_energy_eV_per_atom": -0.702, "energy_above_hull_meV_per_atom": 0, "band_gap_eV": 3.64, "gap_is_direct": false, "least_direct_gap_eV": 3.91, "density_g_per_cm3": 2.96, "volume_Å3_per_atom": 12.68, "magnetic_order": "antiferromagnetic", "kind_of_order_is_decided_in_this_method": true, "net_moment_μB_per_formula_unit": 0.0, "dimensions_of_bonding": 1, "is_polar": false, "nearest_neighbours_Å": {"N–H": 1.02, "Mn–N": 2.18, "H–Br": 2.63}, "neighbours": {"Mn": "2 N at 2.18 Å (180° apart) and 4 Br at 2.76 Å [MnN₂Br₄ octahedron]", "N": "3 H at 1.02 Å and 1 Mn at 2.18 Å", "H1": "1 N at 1.02 Å, facing 2 Br at 2.98 Å (N–H···Br 124°)", "H2": "1 N at 1.02 Å, facing 1 Br at 2.63 Å (N–H···Br 160°)", "Br": "2 H at 2.63 Å (bonded to other atoms) and 2 Mn at 2.76 Å (Mn–Br–Mn 93°)"}, "shortest_distances_of_other_pairs_Å": {"Mn–Mn": 4.0}, "lowest_mixture_of_other_formulas": [{"formula": "NH4Br", "space_group": "P-43m", "share_of_atoms": 0.818, "formation_energy_eV_per_atom": -0.6, "structure_is_from": "the Materials Project"}, {"formula": "Mn3N2", "space_group": "I4/mmm", "share_of_atoms": 0.114, "formation_energy_eV_per_atom": -0.412, "structure_is_from": "the Materials Project"}, {"formula": "MnBr2", "space_group": "P-3m1", "share_of_atoms": 0.068, "formation_energy_eV_per_atom": -1.259, "structure_is_from": "the Materials Project"}], "energy_above_that_mixture_meV_per_atom": -79}, "measured": ["Measured on Mn(NH3)2Br2 (phase not stated): formation enthalpy -154.7 kcal/mol (single crystal, 298.15 K).", "Measured on Mn(NH3)2Br2 (phase not stated): formation enthalpy -155.2 kcal/mol (single crystal, 298.15 K)."], "notes_on_the_results": {"notes": ["Through its 2 N and 4 Br, Mn shares edges with 2 Mn.", "The strongest bonds, judged by their lengths, form chains, and the shortest contact between those is H–Br at 2.63 Å. Between atoms other than H it is N–Br at 3.60 Å.", "The formation energy is relative to Mn's fitted energy, N₂ molecules, H₂ molecules and solid Br₂.", "Occupations of the d shells' natural orbitals, out of 1 for each spin, with U = 1.7 eV on Mn: Mn, majority 1.00 × 4, 0.98 and minority 0.12, 0.08, 0.02, 0.01 × 2."]}, "run_times": {"relaxation_and_ground_state": ["The learned potential PET-OMat, first guess at the structure, which DFT may not use (11 atoms): 9 s on 4 vCPUs (Intel Xeon).", "r²SCAN+U+rVV10 single point, 6 runs (spin-polarised): from 6 s (22 atoms, 24 k-points, light settings) to 14 s (11 atoms, 64 k-points) on 4 vCPUs, summing to 67 s.", "r²SCAN+U+rVV10 single point, 3 runs (22 atoms, spin-polarised, light settings): from 4 s (24 k-points) to 9 s (32 k-points) on 16 vCPUs (AMD EPYC), summing to 17 s.", "r²SCAN+U+rVV10 relaxation, 3 runs (spin-polarised): from 8 s (11 atoms, 300 k-points, 2 steps) to 25 s (22 atoms, 150 k-points, 4 steps) on 16 vCPUs, summing to 45 s.", "r²SCAN+U+rVV10 single point with band energies, 2 runs (22 atoms, 150 k-points, spin-polarised): 10 s (bands at 27 k-points) and 13 s (bands at 78 k-points) on 16 vCPUs (AMD EPYC).", "Together these used 28 vCPU-minutes."]}}